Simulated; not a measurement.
{"formula": "CsPO2F2", "space_group": "Pnma", "property": "Seebeck coefficient against doping and temperature", "of": {"carriers": "holes"}, "method": {"name": "Boltzmann equation at a constant relaxation time, on HSE06's bands with spin–orbit coupling, as our own script fitted them to its levels and r²SCAN's", "program": "The DFT code and BoltzTraP2 26.3.1", "known_error": "In our only tests with gaps over 1 eV in r²SCAN, on three oxides and TiCoSb, whose gaps reach 2.2 eV, it fell short of all 14 measured coefficients, typically by a third. Our checks add no k-points between the lines that a note describes, so a value can occasionally be off by several times what they show, above all where many bands cross near an edge, as in a supercell."}, "notes": ["Each mass is that of one parabolic band with as many holes and the same conductivity or Seebeck coefficient.", "The values without an axis are for grains of all orientations side by side.", "While one sign of carrier conducts, the coefficient depends on how the relaxation time changes with energy, and not on its length. The second set of values has scattering in proportion to the density of states, which in doped crystals missed measurements by more, nearly always falling short, and sometimes had the wrong sign.", "Doping only moves the Fermi level in the static crystal's bands, which is crude at 10²¹ per cm³. Phonon drag and polarons are left out, and whether the crystal can be so doped or so heated isn't calculated.", "The remaining notes are on the crystal's structure and ground state.", "The gap in r²SCAN is typically 20 to 30% too narrow, by our tests."], "caution": "Some of these results are doubtful; see the notes after them.", "values": {"net_doping_per_cm3": [1e+18, 1e+19, 1e+20, 1e+21], "seebeck_coefficient_microvolt_per_K": {"300 K": [805, 607, 408, 208], "600 K": [834, 636, 437, 236], "900 K": [850, 651, 452, 251]}, "seebeck_coefficient_with_scattering_by_density_of_states_microvolt_per_K": {"300 K": [805, 606, 408, 213], "600 K": [840, 641, 442, 242], "900 K": [855, 657, 458, 258]}, "seebeck_coefficient_by_axis_microvolt_per_K": {"a": {"300 K": [818, 620, 421, 220], "600 K": [840, 642, 443, 242], "900 K": [854, 656, 457, 256]}, "b": {"300 K": [804, 606, 407, 207], "600 K": [833, 635, 436, 235], "900 K": [850, 652, 453, 252]}, "c": {"300 K": [796, 598, 399, 200], "600 K": [832, 633, 434, 234], "900 K": [843, 645, 446, 244]}}, "conductivity_over_relaxation_time_1e18_per_ohm_m_s": {"300 K": [0.00095, 0.0095, 0.094, 0.87], "600 K": [0.00058, 0.0058, 0.058, 0.54], "900 K": [0.00042, 0.0042, 0.042, 0.4]}, "conductivity_over_relaxation_time_by_axis_1e18_per_ohm_m_s": {"a": {"300 K": [0.00062, 0.0062, 0.061, 0.58], "600 K": [0.0004, 0.004, 0.04, 0.38], "900 K": [0.0003, 0.003, 0.03, 0.29]}, "b": {"300 K": [0.0016, 0.016, 0.15, 1.4], "600 K": [0.00094, 0.0094, 0.093, 0.88], "900 K": [0.00068, 0.0068, 0.068, 0.64]}, "c": {"300 K": [0.00068, 0.0067, 0.067, 0.6], "600 K": [0.00039, 0.0039, 0.039, 0.37], "900 K": [0.00028, 0.0028, 0.028, 0.26]}}, "fermi_level_below_the_valence_band_top_eV": {"300 K": [-0.2, -0.14, -0.08, -0.02], "600 K": [-0.44, -0.32, -0.2, -0.08], "900 K": [-0.69, -0.51, -0.33, -0.15]}, "conductivity_mass_in_electron_masses": {"300 K": [30, 30, 30, 32], "600 K": [49, 49, 49, 52], "900 K": [67, 67, 67, 71]}, "seebeck_mass_in_electron_masses": {"300 K": [11, 11, 11, 10], "600 K": [7.0, 7.0, 7.0, 6.5], "900 K": [5.3, 5.2, 5.2, 4.9]}, "highest_power_factor_over_relaxation_time_1e10_W_per_m_K2_s": {"300 K": 3.8, "600 K": 3.0, "900 K": 2.5}, "doping_at_that_power_factor_per_cm3": {"300 K": 1e+21, "600 K": 1e+21, "900 K": 1e+21}, "seebeck_coefficient_at_that_power_factor_microvolt_per_K": {"300 K": 208, "600 K": 236, "900 K": 251}, "gap_of_these_bands_eV": 7.25}, "structure": {"cell": {"a": 8.315, "b": 6.882, "c": 8.019}, "sites": [["Cs", "4c", 0.1328, 0.25, 0.1432], ["P", "4c", 0.1197, 0.25, 0.6814], ["O", "8d", 0.1188, 0.0619, 0.7699], ["F", "4c", 0.2643, 0.25, 0.5535], ["F", "4c", 0.4811, 0.25, 0.9528]], "relaxed_in": "r²SCAN", "starting_structure": "a measured one from the Crystallography Open Database"}, "ground_state": {"method": "r²SCAN", "program": "dft", "energy_above_hull_meV_per_atom": 0, "magnetic_order": "none"}, "notes_on_the_results": {"notes": ["The holes are so heavy that they may hop rather than move in bands, which the calculation assumes.", "The bands are r²SCAN's, corrected by a fit to HSE06's own levels at 35 k-points. Near the edges the fit misses a point that is left out of it by about 1 meV, on average.", "The bands have a gap of 7.25 eV, against a gap of 6.16 eV in r²SCAN with spin–orbit coupling.", "Within 0.3 eV of their top, the valence bands have maxima at the zone-boundary point k = (0.5, 0, 0.5) (one valley, shared by 2 bands, 0.01 eV lower) and at the zone-boundary point k = (0.5, 0.5, 0) (one valley, 0.09 eV lower). Here k is in the reciprocal axes of the conventional cell. Valleys with a barrier of under 15 meV between them count as one. Where two bands cross, the interpolation can make the crossing look like a valley.", "The sums count the calculated bands' states within 1.2 eV of the band edges, with BoltzTraP2's limit on the Fermi function's argument (fd._FD_XMAX) set to 60. For the second set, our script finds the mean squared velocity at each energy in bins of 0.005 meV, on up to eight randomly shifted k-meshes.", "BoltzTraP2 interpolated the bands from 253 k-points that symmetry leaves distinct, and misses further points near the edges by about 1 meV. The crystal's lattice planes lie up to 8.3 Å apart, so each k-point near a band edge was put on a line of 12 across the zone, at right angles to those planes. As a check, the sums were repeated with lines of half as many, and with a Fourier series that is smoother from one line to the next, each time with other random shifts. That changes the given tables of Seebeck coefficients and conductivities by 3% or less, with a coefficient's size taken as at least 86 μV/K and at most 500.", "The highest power factor is sought among the dopings of 10¹⁷ to 10²¹ per cm³ that give the coefficient the carriers' own sign, and leave the Fermi level within 0.5 eV of the gap. At 300, 600 and 900 K it is still rising at one of those limits."]}, "run_times": {"this_property": ["r²SCAN+SOC single point with band energies, 4 runs (24 atoms, 24 k-points): from 38 s (bands at 26 k-points) to 78 s (bands at 61 k-points) on 16 vCPUs, summing to 3.8 min.", "Gaussian-process model of a hybrid's correction to the bands, 3 runs: 1 to 2 s each on 4 vCPUs (Intel Xeon), summing to 5 s.", "HSE06+SOC single point with band energies, 2 runs (24 atoms, 8 k-points, light settings): 76 s (bands at 12 k-points) and 99 s (bands at 18 k-points) on 32 vCPUs (AMD EPYC).", "r²SCAN+SOC single point with band energies, 2 runs (24 atoms, 24 k-points): 3.0 min (bands at 92 k-points) and 4.0 min (bands at 91 k-points) on 16 vCPUs (Intel Xeon).", "BoltzTraP2, band interpolation and Boltzmann transport, 3 runs (24 atoms, 12 bands): from 14 s (253 irreducible k-points) to 16 s (179 irreducible k-points) on 4 vCPUs (AMD EPYC), summing to 46 s.", "BoltzTraP2, band interpolation and search for valleys (24 atoms, 12 bands, 76 irreducible k-points): 3 s on 4 vCPUs (AMD EPYC).", "Together these used 4.5 vCPU-hours."]}}